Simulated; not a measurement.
{"formula": "Sr2TeS", "space_group": "P4/mmm", "property": "spin–orbit splittings at the band edges", "method": {"name": "r²SCAN with spin–orbit coupling", "program": "dft", "known_error": "In our tests on 11 semiconductors with no atom heavier than tellurium, r²SCAN's split-off energies were typically 5% under the measured ones (in Carrier and Wei, arXiv:cond-mat/0403409), while its gaps are usually too narrow, and its spin splittings have had only one test against measurement (Sakano et al., arXiv:1205.3005)."}, "notes": ["The bands, and so the gap, were made self-consistent with spin–orbit coupling, with no atom moved.", "The crystal has an inversion, which with time reversal keeps every level twofold, so no band's spins are split.", "The remaining notes are on the crystal's structure and ground state.", "The gap in r²SCAN+rVV10 is typically 20 to 30% too narrow, by our tests.", "With spin–orbit coupling a gap in r²SCAN+rVV10 is usually too narrow, so it needn't be nearer the real one than the gap without."], "structure": {"cell": {"a": 4.51, "c": 6.38}, "sites": [["Sr", "1a", 0, 0, 0], ["Sr", "1d", 0.5, 0.5, 0.5], ["Te", "1b", 0, 0, 0.5], ["S", "1c", 0.5, 0.5, 0]], "relaxed_in": "r²SCAN+rVV10", "starting_structure": "a calculated one from the Open Quantum Materials Database"}, "values": {"r²SCAN_gap_without_the_coupling_eV": 2.34, "r²SCAN_gap_with_the_coupling_eV": 2.12, "valence_top_at": "Γ", "conduction_bottom_at": "Γ", "valence_spin_splitting_meV": 0, "valence_spin_splitting_coefficient_α_eV_Å": 0, "conduction_spin_splitting_meV": 0, "conduction_spin_splitting_coefficient_α_eV_Å": 0}, "ground_state": {"method": "r²SCAN+rVV10", "program": "dft", "energy_above_hull_meV_per_atom": 106, "magnetic_order": "none"}, "notes_on_the_results": {"notes": ["Without the coupling, the valence edge at Γ has three levels within 56 meV. With it, the second pair of levels there lies 96 meV lower than the first, and the third 547 meV lower. The closest fit to one threefold level has a split-off energy of 497 meV. That doesn't count as a value, since without the coupling another level lies 642 meV lower, and the coupling here may be strong enough to mingle the two.", "Without the coupling, the conduction edge isn't a threefold level that lies clear of the other bands, so it gets no split-off energy."]}, "run_times": {"this_property": ["r²SCAN single point, 2 runs (4 atoms): 6 s (64 k-points) and 6 s (256 k-points) on 4 vCPUs (Intel Xeon).", "r²SCAN single point with band energies, 2 runs (4 atoms, 64 k-points): 5 s (bands at 13 k-points) and 7 s (bands at 66 k-points) on 4 vCPUs (Intel Xeon).", "r²SCAN+SOC single point with band energies (4 atoms, 64 k-points, with a search for the band edges over many further k-points): 4 s on 16 vCPUs (AMD EPYC).", "Together these used 2.7 vCPU-minutes."]}}